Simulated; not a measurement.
{"formula": "Sn2GeF6", "space_group": "P-1", "property": "relaxed structure and formation energy", "method": {"name": "r²SCAN", "program": "dft", "known_error": "On oxides and halides in our tests, it missed measured formation enthalpies by 0.07 eV per atom and volumes by 1% on average. Its competing phases and elements may have used one too. Put on one zero, their energies agreed within 0.13 meV per atom in nine of ten, but about one magnetic run in fifty ended in another state."}, "notes": ["The values with spin–orbit coupling rest on a further run, with no atom moved. All the others leave it out.", "The hull is built from a list of measured and predicted phases of these elements, in the same method. Most of those were relaxed by a learned potential and then loosely by DFT, which in a few left the potential's cell as it was.", "A label such as Sn1 counts that element's sites, in the structure's order.", "The formation energy is relative to grey Sn, diamond Ge and F₂ molecules.", "Our list of phases has no other structure of this formula, so none was compared.", "The gap of a halide in r²SCAN is typically 25 to 35% too narrow, by our tests."], "values": {"formation_energy_eV_per_atom": -2.33, "energy_above_hull_meV_per_atom": 34, "cohesive_energy_eV_per_atom": 4.07, "band_gap_eV": 3.74, "gap_is_direct": false, "least_direct_gap_eV": 3.78, "density_g_per_cm3": 4.41, "volume_Å3_per_atom": 17.74, "magnetic_order": "none", "formation_energy_with_spin_orbit_eV_per_atom": -2.322, "band_gap_with_spin_orbit_eV": 3.72, "least_direct_gap_with_spin_orbit_eV": 3.76, "dimensions_of_bonding": 3, "is_polar": false, "nearest_neighbours_Å": {"Ge–F": 1.86, "Sn–F": 2.05}, "neighbours": {"Sn1": "5 F at 2.05 to 2.43 Å", "Sn2": "4 F (2 at 2.07 to 2.08 and 2 at 2.35 to 2.41 Å, the nearest two 87° apart) [SnF₄, all to one side, with angles of 78 to 154°]", "Ge": "3 F (1 at 1.86, 1 at 1.88 and 1 at 1.93 Å) [GeF₃ trigonal pyramid]", "F1 and F2": "2 Sn (1 at 2.05 to 2.07 and 1 at 2.42 to 2.43 Å) (110 to 127° apart)", "F3": "2 Sn at 2.08 and 2.20 Å (168° apart)", "F4, F5 and F6": "1 Ge at 1.86 to 1.93 Å and 1 Sn at 2.29 to 2.41 Å (Ge–F–Sn 125 to 150°)"}, "shortest_distances_of_other_pairs_Å": {"Sn–Sn": 3.66, "Sn–Ge": 3.81}, "lowest_mixture_of_other_formulas": [{"formula": "Sn6GeF16", "space_group": "C2/c", "share_of_atoms": 0.767, "formation_energy_eV_per_atom": -2.484, "structure_is_by_analogy": true}, {"formula": "SnGeF6", "space_group": "C2/c", "share_of_atoms": 0.178, "formation_energy_eV_per_atom": -2.583, "structure_is_from": "Alexandria"}, {"formula": "Ge", "share_of_atoms": 0.056}], "energy_above_that_mixture_meV_per_atom": 34}, "structure": {"cell": {"a": 6.992, "b": 7.176, "c": 7.226, "alpha": 86.64, "beta": 85.49, "gamma": 62.11}, "sites": [["Sn", "2i", 0.0809, 0.0355, 0.2592], ["Sn", "2i", 0.4148, 0.3654, 0.2692], ["Ge", "2i", 0.2606, 0.2751, 0.8008], ["F", "2i", 0.1266, 0.3499, 0.2736], ["F", "2i", 0.1751, 1.0119, 0.5245], ["F", "2i", 0.2286, 0.6901, 0.2856], ["F", "2i", 0.3252, 0.442, 0.9493], ["F", "2i", 0.3317, 0.3984, 0.5909], ["F", "2i", 0.4404, 0.9372, 0.1949]], "relaxed_in": "r²SCAN", "before_relaxation": {"source": "a calculated one from the Alexandria database", "space_group": "P-1", "cell": {"a": 7.205, "b": 7.376, "c": 7.449, "alpha": 84.49, "beta": 87.2, "gamma": 61.93}, "sites": [["Sn", "2i", 0.0837, 0.0479, 0.2655], ["Sn", "2i", 0.4037, 0.3816, 0.2681], ["Ge", "2i", 0.2702, 0.2723, 0.7875], ["F", "2i", 0.1206, 0.357, 0.2784], ["F", "2i", 0.186, 0.9879, 0.5332], ["F", "2i", 0.2086, 0.7053, 0.2576], ["F", "2i", 0.3365, 0.4258, 0.9435], ["F", "2i", 0.3399, 0.4084, 0.5854], ["F", "2i", 0.4361, 0.9511, 0.203]]}}, "notes_on_the_results": {"notes": ["DFT reaches this structure both by itself and after a learned potential has taken the relaxation's first steps. No distortion of lower symmetry was looked for, except any that an order of spins or orbitals brings, so the crystal may be unstable against one.", "Through its 5 F, Sn1 shares an edge with 1 Sn, and corners with 2 Sn (Sn–F–Sn 127 to 168°) and 1 Ge. Through its 4 F, Sn2 shares corners with 2 Sn (Sn–F–Sn 127 to 168°) and 2 Ge. Through its 3 F, Ge shares corners with 3 Sn.", "No moments survive from a start with parallel spins.", "The band gap is indirect, from a point near k = (0.23, 0.24, −0.04) to the zone-boundary point k = (0.5, 0.5, 0). At their nearest, the two edges' k-points lie 0.27 Å⁻¹ apart. The least direct gap lies at the zone-boundary point k = (0.5, 0.5, 0). Here k is in the reciprocal axes of the conventional cell."]}, "run_times": {"relaxation_and_ground_state": ["The learned potential PET-MAD, first guess at the structure, which DFT may not use (18 atoms): 17 s on 4 vCPUs (Intel Xeon).", "r²SCAN single point, 2 runs (18 atoms, 36 k-points, spin-polarised): 11 s each on 16 vCPUs (AMD EPYC).", "r²SCAN single point (18 atoms, 3×3×3 k-mesh): 11 s on 4 vCPUs (AMD EPYC).", "r²SCAN relaxation, 4 runs (18 atoms): from 13 s (3×3×3 k-mesh, 7 steps) to 19 s (36 k-points, 12 steps) on 16 vCPUs (AMD EPYC), summing to 62 s.", "r²SCAN single point with band energies, 3 runs (18 atoms, 36 k-points): from 7 s (bands at 15 k-points) to 16 s (bands at 38 k-points) on 16 vCPUs (AMD EPYC), summing to 37 s.", "r²SCAN+SOC single point with band energies (18 atoms, 3×3×3 k-mesh, bands at 14 k-points): 17 s on 16 vCPUs (AMD EPYC).", "Together these used 39 vCPU-minutes."]}}